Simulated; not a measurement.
{"formula": "KTlIrF6", "space_group": "P-31c", "property": "effective masses", "method": {"name": "r²SCAN without spin–orbit coupling or phonons, as the bare bands' conductivity masses, averaged over each edge's carriers at 300 K", "program": "The DFT code and BoltzTraP2 26.3.1"}, "notes": ["A carrier's mass is the harmonic mean over directions.", "The distance to the next band is the least at one k-point, among the states within 0.1 eV of the edge.", "The masses are averaged over magnetic domains.", "Spin–orbit coupling on its heavy atoms can change the masses markedly.", "The moments are held in their order, which a real crystal may have lost at 300 K. Another order, even of nearly the same energy, can halve or double a heavy mass.", "Values are capped at 50 mₑ. A heavier mass is only rough, and the interpolation's noise can make it far too light.", "Coordinates of k are in the reciprocal axes of the conventional cell.", "The remaining notes are on the crystal's structure and ground state.", "With spin–orbit coupling a gap in r²SCAN is usually too narrow, so it needn't be nearer the real one than the gap without.", "The magnetic orders were compared without spin–orbit coupling, which is strong on Ir, and can change which is lowest.", "r²SCAN can choose the wrong magnetic order, or give one to a crystal that really has none."], "caution": "Some of these results are doubtful; see the notes after them.", "values": {"electron_mass_mₑ": "over 50", "electron_masses_by_direction_mₑ": {"in the ab plane": 41, "along c": "over 50"}, "electron_density_of_states_mass_mₑ": 20, "effective_density_of_conduction_states_at_300_K_per_cm3": 2.2e+21, "conduction_bottom_at": "Γ", "distance_to_the_next_conduction_band_of_its_spin_eV": 2.41, "hole_mass_mₑ": 12, "hole_masses_by_direction_mₑ": {"in the ab plane": 10, "along c": 20}, "hole_density_of_states_mass_mₑ": 11, "effective_density_of_valence_states_at_300_K_per_cm3": 9e+20, "valence_top_at": "near k = (0.61, −0.3, 0.28)", "distance_to_the_next_valence_band_of_its_spin_eV": 0.03}, "structure": {"cell": {"a": 6.486, "c": 9.062}, "sites": [["K", "2c", "1/3", "2/3", 0.25], ["Tl", "2b", 0, 0, 0], ["Ir", "2d", "2/3", "1/3", 0.25], ["F", "12i", 0.0819, 0.4162, 0.6319]], "relaxed_in": "r²SCAN", "starting_structure": "a calculated one from the Alexandria database"}, "ground_state": {"method": "r²SCAN", "program": "dft", "energy_above_hull_meV_per_atom": 44, "magnetic_order": "antiferromagnetic", "kind_of_order_is_decided_in_this_method": false}, "notes_on_the_results": {"notes": ["Electrons, whose edge lies at Γ: 41.1 mₑ in the ab plane and 1300 along c, with a harmonic mean of 61. Their density-of-states mass, with all bands and valleys, is 19.5 mₑ. At the edge's own wavevector, the next band of its spin lies 2.59 eV higher. Among the states within 0.1 eV of the edge, that vertical distance falls to about 2.41 eV.", "The gap of these bands, 0.53 eV, is well under HSE06's, 2.06, so their edges may be other states than the real ones, or have other shapes.", "The remaining notes are on the crystal's structure and ground state.", "The magnetic order is undecided, since the lowest states are too close to rank with confidence.", "The gap depends on the order: in r²SCAN and on the same k-points, another state, with a net moment of 1.0 μB per formula unit, has a gap that is 0.09 eV narrower.", "A distortion to a lower symmetry strains the crystal by up to 0.7% and shifts atoms by up to 0.07 Å, which is averaged out in the structure that is given.", "Without a U, the gap in r²SCAN of a compound with moments on an open d shell can be several times too narrow."], "on_the_method": {"known_error": "We have no test on magnets or on bands as narrow as its electrons' and holes', whose masses depend strongly on the functional, and whose real carriers often hop as small polarons."}}, "run_times": {"this_property": ["r²SCAN single point with band energies, 5 runs (18 atoms, 120 k-points, spin-polarised): from 35 s (bands at 99 k-points) to 5.2 min (bands at 320 k-points) on 16 vCPUs, summing to 11 min.", "BoltzTraP2, band interpolation and Boltzmann transport (18 atoms, 10 bands, 253 irreducible k-points): 5 s on 4 vCPUs (Intel Xeon).", "Together these used 3.1 vCPU-hours."]}}